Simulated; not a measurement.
{"formula": "Ca3WO6", "space_group": "P2_1/c", "property": "relaxed structure and ground state", "method": {"name": "RPBE", "program": "dft", "in_general": "The crystal is relaxed with density functional theory in a plane-wave PAW code, using RPBE, a GGA functional, with spin. DFT starts from a learned potential's guess (PET-MAD or PET-OMat) where that lies near the starting structure, and from the starting structure too where the guess goes far. A few collinear magnetic orders are tried wherever a moment survives, and the relaxation keeps the starting symmetry unless such an order lowers it. All this is at 0 K, for perfectly ordered crystals, without zero-point energy, spin–orbit coupling, a Hubbard U or long-range dispersion forces."}, "values": {"volume_Å3_per_atom": 13.6, "density_g_per_cm3": 4.88, "formation_energy_eV_per_atom": -2.638, "band_gap_eV": 3.18, "least_direct_gap_eV": 3.41, "magnetic_order": "none"}, "structure": {"cell": {"a": 5.631, "b": 5.909, "c": 9.919, "beta": 124.48}, "sites": [["Ca", "2a", 0, 0, 0], ["Ca", "4e", 0.2263, 0.0544, 0.7415], ["W", "2d", 0.5, 0, 0.5], ["O", "4e", 0.1691, 0.1755, 0.4513], ["O", "4e", 0.26, 0.7273, 0.4271], ["O", "4e", 0.3913, 0.056, 0.2773]], "relaxed_in": "RPBE", "starting_structure": "a measured one from the Crystallography Open Database", "before_relaxation": {"space_group": "P2_1/c", "cell": {"a": 5.552, "b": 5.81, "c": 9.728, "beta": 124.61}, "sites": [["Ca", "2a", 0, 0, 0], ["Ca", "4e", 0.2294, 0.0569, 0.7442], ["W", "2d", 0.5, 0, 0.5], ["O", "4e", 0.1676, 0.1755, 0.4505], ["O", "4e", 0.2641, 0.7248, 0.4306], ["O", "4e", 0.387, 0.0526, 0.2746]]}}, "measured": ["Measured at an unlisted temperature: a = 5.552 Å, b = 5.810 Å, c = 9.728 Å and β = 124.61° (Day et al., Journal of Solid State Chemistry, 2011; COD 1563081). The relaxed volume is 5.3% larger. In the measured cell, the relaxed fractional coordinates put every atom within 0.04 Å of its measured place."], "notes_on_the_results": {"notes": ["Relaxed Ca₃WO₆: space group P2_1/c, 20 atoms in the primitive cell, 13.60 Å³ per atom, 4.88 g/cm³", "Neighbours: Ca1 has 6 O (2 at 2.31 and 4 at 2.38 Å) [CaO₆ octahedron, angles 84 to 96°]. Ca2 has 8 O at 2.36 to 3.07 Å [1 more O at 3.44 Å]. W has 6 O (2 at 1.94 and 4 at 1.96 Å) [WO₆ octahedron]. O1 has 1 W at 1.94 Å and 4 Ca (2 at 2.31 to 2.37 and 2 at 2.78 to 2.80 Å). O2 has 1 W at 1.96 Å and 4 Ca (3 at 2.38 to 2.60 and 1 at 3.07 Å). O3 has 1 W at 1.96 Å and 3 Ca (1 at 2.36, 1 at 2.38 and 1 at 2.43 Å). The shortest Ca–Ca distance is 3.29 Å and Ca–W 3.38 Å.", "Formation energy: −2.638 eV per atom, from fcc Ca (space group Fm-3m), bcc W (space group Im-3m) and O₂ molecules.", "Magnetism: no moments survive from a start with parallel spins.", "Band gap (RPBE): 3.18 eV, indirect, from the zone-boundary point k = (0.5, 0, 0) to Γ. The least direct gap is 3.41 eV, at a point near k = (0.07, 0, −0.07). Here k is in the reciprocal axes of the conventional cell."]}, "run_times": {"this_calculation": ["RPBE single point, 2 runs (20 atoms): 13 s (36 k-points, spin-polarised) and 19 s (150 k-points) on 4 vCPUs (AMD EPYC).", "RPBE relaxation (20 atoms, 36 k-points, 6 steps): 13 s on 4 vCPUs (AMD EPYC).", "RPBE single point with band energies (20 atoms, 36 k-points, bands at 97 k-points): 8 s on 16 vCPUs (AMD EPYC).", "RPBE single point with band energies (20 atoms, 36 k-points, bands at 51 k-points): 16 s on 4 vCPUs (AMD EPYC).", "Together these used 6.2 vCPU-minutes."]}}